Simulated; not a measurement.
{"formula": "Sr2ZrOsO6", "space_group": "C2/m", "property": "band gap", "method": {"name": "HSE06, without phonons or spin–orbit coupling", "program": "dft", "known_error": "In our one test on a magnet of a 4d or 5d metal HSE06's gap was about 2 eV wider than the measured one, and in 44 magnetic insulators of 3d metals it missed by 0.7 eV on average."}, "notes": ["The least direct gap is taken within one spin.", "HSE06's band edges were sought on its k-mesh, at points where the ground state's bands lie at or near their edges, and where its own levels pointed to a narrower gap. So a place that symmetry doesn't fix is usually taken from those bands, and is only rough.", "HSE06 with spin–orbit coupling isn't set up here for magnets.", "Spin–orbit coupling, which is left out, may change this gap.", "Coordinates of k are in the reciprocal axes of the conventional cell.", "The remaining notes are on the crystal's structure and ground state.", "Without a U, r²SCAN can turn an insulating oxide or halide with moments into a metal.", "The magnetic orders were compared without spin–orbit coupling, which is strong on Os, and can change which is lowest.", "r²SCAN can give a metal moments that are too large, or that the real one lacks, and can choose the wrong order."], "caution": "Some of these results are doubtful; see the notes after them.", "structure": {"cell": {"a": 9.858, "b": 5.685, "c": 5.741, "beta": 125.42}, "sites": [["Sr", "4i", 0.2485, 0, 0.7444], ["Zr", "2a", 0, 0, 0], ["Os", "2d", 0, 0.5, 0.5], ["O", "4i", 0.2554, 0, 0.1987], ["O", "8j", 0.0298, 0.255, 0.285]], "relaxed_in": "r²SCAN", "starting_structure": "a calculated one, made by putting other elements into a structure from the Materials Project or the Crystallography Open Database and relaxing it with the learned potential PET-OMat"}, "values": {"band_gap_eV": 0.42, "gap_type": "indirect", "valence_top_at": "near k = (0.4, 0.4, 0.2)", "conduction_bottom_at": "Γ", "least_direct_gap_eV": 1.4, "least_direct_gap_at": "near k = (0.2, 0.2, 0.2)", "band_gap_with_spin_orbit_eV": null}, "ground_state": {"method": "r²SCAN", "program": "dft", "energy_above_hull_meV_per_atom": 21, "band_gap_eV": 0.0, "band_gap_with_spin_orbit_eV": 0.0, "magnetic_order": "ferromagnetic"}, "notes_on_the_results": {"notes": ["Both edges belong to the minority spin.", "HSE06's state is the lower of two that were found with the d or f orbitals filled differently, by 3 meV per atom.", "HSE06 can hold up moments and open a false gap in a compound of a 4d or 5d metal that is really a metal, as many ruthenates and molybdates are.", "The remaining notes are on the crystal's structure and ground state.", "By the formula's charges, its Os has four 5d electrons, and in an octahedron spin–orbit coupling usually leaves such an ion with no moment (J = 0). So the real crystal may well have no moments on Os, and no order of them. In our tests K₂OsBr₆ and Ba₂YIrO₆ kept their moments even with the coupling, though both are really non-magnetic (Warzanowski et al., doi:10.1103/PhysRevB.108.125120, 2023; and Hammerath et al., arXiv:1707.06027, 2017)."]}, "run_times": {"this_property": ["HSE06 single point with band energies, 2 runs (10 atoms, 5×5×5 k-mesh, bands at 11 k-points, spin-polarised): 61 to 66 s each on 16 vCPUs (Intel Xeon).", "PBEsol+U single point, 6 runs (10 atoms, 3×3×3 k-mesh, spin-polarised): 7 to 11 s each on 4 vCPUs (Intel Xeon), summing to 47 s.", "PBEsol+U search for the lowest filling of the orbitals (10 atoms, 3×3×3 k-mesh, spin-polarised, light settings): 1.9 min on 4 vCPUs (Intel Xeon).", "Together these used 45 vCPU-minutes."]}}